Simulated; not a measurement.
{"formula": "BaLa2PtO5", "space_group": "P4/mbm", "property": "point defect", "of": {"defect": "O vacancy", "site": ["O", "2b", 0, 0, 0.5]}, "method": {"name": "HSE06 supercell at one k-point, with the atoms held where r²SCAN left them after a search in PBEsol, and corrected for its size", "program": "VASP 6.6.1, with our DFT code for the band gap and the permittivities, and pydefect 0.10.1 for the correction", "known_error": "Seven anion vacancies' levels were 0.5 eV from measured ones on average."}, "notes": ["In such a compound of Pt, HSE06's gap may be too wide as well as too narrow, and the levels' depths err with it.", "The remaining notes are on the crystal's structure and ground state.", "In our tests on compounds of Rh, Ir, Pd, Pt or Au with oxygen or a halogen, the gap in r²SCAN was typically 30 to 50% narrower than HSE06's, which may itself be too wide.", "With spin–orbit coupling a gap in r²SCAN is usually too narrow, so it needn't be nearer the real one than the gap without."], "caution": "Some of these results are doubtful; see the notes after them.", "structure": {"cell": {"a": 6.908, "c": 5.945}, "sites": [["Ba", "2a", 0, 0, 0], ["La", "4h", 0.1753, 0.6753, 0.5], ["Pt", "2d", 0, 0.5, 0], ["O", "2b", 0, 0, 0.5], ["O", "8k", 0.3586, 0.8586, 0.2464]], "relaxed_in": "r²SCAN", "starting_structure": "a measured one from the Crystallography Open Database"}, "values": {"host_band_gap_eV": 3.67, "stable_charges": [2, 0], "further_charges_may_be_stable": true, "transition_levels": [{"charges": "+2/0", "above_valence_band_eV": 1.66, "below_conduction_band_eV": 2.01}]}, "ground_state": {"method": "r²SCAN", "program": "our DFT code", "energy_above_hull_meV_per_atom": 0, "magnetic_order": "none"}, "notes_on_the_results": {"notes": ["Charges from +2 to 0 were calculated, in a supercell of 72 atoms whose images lie 11.4 Å apart. There, at one mean-value k-point, away from Γ, VASP relaxed eight defect structures with PBEsol, and then, with r²SCAN, the best at each charge that the defect held. A relaxation stops, often at its first step in the second functional, once it is predicted to gain under 4 meV more in the first or 8 meV in the second, and that gain is counted. One that runs out of steps may have up to 50 meV left. The size correction (after Kumagai and Oba) uses a static permittivity of 27 to 31 by axis. Of two sites it is on the one that is lowest at a charge of +2, by 1.61 eV in PBEsol. Its other charges were started only there, and on another site its levels may differ.", "VASP then ran HSE06 on three of the defect's structures and on the perfect cell, with the atoms held. Those are the states that were stable in r²SCAN or might become so, and the hybrid hasn't tested any other charge. The valence-band top is the perfect cell's highest level, moved by r²SCAN's step from its k-point to the true top, and the gap of 3.7 eV is HSE06's by our DFT code. These values leave out spin–orbit coupling, which narrows the ground state's gap by 0.14 eV.", "As the Fermi level rises through the gap, the defect's charge goes from +2 to 0. (+2/0) lies 1.66 eV above the valence-band top and 2.01 eV below the conduction-band bottom. It takes more than one electron at once (negative U), and there the charge +1 lies 0.71 eV higher. No negative state was found to be stable in the gap.", "Counting from the valence-band top, the study from r²SCAN's energies, in the same gap, has (+2/0) at 1.57 eV.", "At a charge of +2, its 4 nearest La (at first 2.55 Å away) move about 0.15 Å outwards, its 2 nearest Ba (at first 2.97 Å away) move about 0.15 Å outwards, and its 8 nearest O (at first 3.06 Å away) move about 0.15 Å inwards. At a charge of 0, one O atom nearby moves 2.9 Å, into the empty site (so that the vacancy is then on that atom's site), and then has 4 La at 2.50 to 2.60 Å, 2 Ba at 2.89 to 3.12 Å and 4 O at 3.01 to 3.05 Å.", "Much of the conduction-band bottom lies on La, whose 4f levels r²SCAN misplaces, so the defect's levels are less sure than usual. No run was made at a negative charge, since the search stops where PBEsol shows no level of the defect's own for more electrons, so such a state isn't ruled out.", "At a charge of 0 the vacancy has moved from the site that is named to a neighbouring one, which may be of another kind. Only the nearest neighbours are listed, so longer bonds may be left out."]}, "run_times": {"this_property": ["Our DFT code, r²SCAN single point (18 atoms, 36 k-points): 10 s on 4 vCPUs (AMD EPYC).", "Our DFT code, HSE06 single point with band energies (18 atoms, 36 k-points, bands at 4 k-points): 2.1 min on 16 vCPUs (AMD EPYC).", "Our DFT code, r²SCAN single point with band energies (18 atoms, 5×5×5 k-mesh, bands at 4 k-points): 15 s on 4 vCPUs (AMD EPYC).", "Our DFT code, r²SCAN DFPT Γ-point phonons, permittivity and Born charges with their ground state (18 atoms, 36 k-points, further k-points of its own for the field's response): 43 s on 16 vCPUs (AMD EPYC).", "pydefect, finite-size charge corrections, 10 runs: 2 to 4 s each on 4 vCPUs, summing to 26 s.", "Its runs, timed or not, include those on the perfect crystal, and the semilocal search for the defect's structures."]}}